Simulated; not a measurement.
{"formula": "Au3Bi4", "space_group": "C2/m", "property": "plasma frequency and Fermi velocity", "method": {"name": "r²SCAN+rVV10", "program": "The DFT code and BoltzTraP2 26.3.1", "known_error": "In our tests on 28 metals, its plasma frequencies missed the measured ones by 13% in the median and were mostly too high, most of all in the magnets Fe and FeSn, at 1.7 and 2.6 times the measured."}, "notes": ["BoltzTraP2 interpolated the bands from 854 irreducible k-points. The sums over the Fermi surface are at 300 K, without spin–orbit coupling. The plasma frequency is Drude's, unscreened. All electrons are taken to have one mean free path λ, which isn't calculated. Correlations that make electrons heavier are left out."], "structure": {"cell": {"a": 7.376, "b": 4.238, "c": 12.105, "beta": 101.26}, "sites": [["Au", "2a", 0, 0, 0], ["Au", "4i", 0.1488, 0, 0.4454], ["Bi", "4i", 0.2931, 0, 0.8769], ["Bi", "4i", 0.4443, 0, 0.3281]], "relaxed_in": "r²SCAN+rVV10", "starting_structure": "a calculated one from the Alexandria database"}, "values": {"plasma_frequency_eV": 6.44, "rms_fermi_velocity_1e5_m_per_s": 9.87, "resistivity_times_mean_free_path_1e-16_ohm_m2": 12.2, "lowest_plasma_frequency_eV": 5.87, "highest_plasma_frequency_eV": 6.72, "resistivity_times_mean_free_path_along_best_axis_1e-16_ohm_m2": 11.0, "resistivity_times_mean_free_path_along_worst_axis_1e-16_ohm_m2": 15.6}, "ground_state": {"method": "r²SCAN+rVV10", "program": "dft", "energy_above_hull_meV_per_atom": 23, "magnetic_order": "none"}, "notes_on_the_results": {"notes": ["The plasma frequency is 6.72 eV along b, 6.69 at 3° from a and 5.87 at 3° from the normal to the ab plane, with a root mean square of 6.44. On their own k-mesh, these sums have 0.43 states per eV and atom at the Fermi level.", "The resistivity times λ is 11.0 × 10⁻¹⁶ Ω m² along b, 11.1 along a and 15.6 normal to the ab plane, with a harmonic mean of 12.2.", "The remaining notes are on the crystal's structure and ground state.", "The crystal's structure is within 0.1 Å of space group R-3m."]}, "run_times": {"this_property": ["r²SCAN+rVV10 single point with band energies, 5 runs (7 atoms, 243 k-points): from 11 s (bands at 320 k-points) to 23 s (bands at 854 k-points) on 16 vCPUs (AMD EPYC), summing to 72 s.", "BoltzTraP2, band interpolation and Boltzmann transport, 3 runs (7 atoms, 8 bands): from 11 s (112 irreducible k-points) to 14 s (854 irreducible k-points) on 4 vCPUs (Intel Xeon), summing to 39 s.", "Together these used 22 vCPU-minutes."]}}